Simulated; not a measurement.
{"formula": "AlMo4S8", "space_group": "F-43m", "property": "piezoelectric response", "method": {"name": "r²SCAN, from the Berry phases and stresses of strained cells, the Born charges and the vibrations at Γ, at 0 K, with those charges from Berry phases, and with the electronic permittivity in HSE06, in its magnetic order and averaged over that order's domains", "program": "dft", "known_error": "In our tests of r²SCAN on three crystals like wurtzite, d₃₃ was 2 to 20% from the measured one, and a soft crystal's coefficients, or those whose electrons' and atoms' parts largely cancel, can be much further off; none of those tests was on a magnet."}, "notes": ["Perturbation theory here doesn't take r²SCAN with spin, so the electronic permittivity, on which k² and g rest in part, is HSE06's. In our tests HSE06's electronic permittivity was 5% below the measured one in MnO, and 7 to 25% below PBEsol+U's in four oxides.", "The coefficients are the independent ones of one structural domain, in Voigt's notation, with x along a and y in the plane of a and b. e is for a held strain, and d for a free crystal.", "The remaining notes are on the crystal's structure and ground state.", "r²SCAN can choose the wrong magnetic order, or give one to a crystal that really has none."], "caution": "Some of these results are doubtful; see the notes after them.", "structure": {"cell": {"a": 9.786}, "sites": [["Al", "4a", 0, 0, 0], ["Mo", "16e", 0.3984, 0.3984, 0.3984], ["S", "16e", 0.134, 0.134, 0.134], ["S", "16e", 0.6332, 0.6332, 0.6332]], "relaxed_in": "r²SCAN", "starting_structure": "a measured one from the Crystallography Open Database"}, "values": {"largest_longitudinal_e_C_per_m2": 0.0, "largest_longitudinal_d_pC_per_N": 0.0, "largest_shear_d_pC_per_N": 0.0, "size_of_hydrostatic_d_pC_per_N": 0.0, "largest_longitudinal_g_mV_m_per_N": 0.0, "largest_thickness_coupling_k2_percent": 0.0, "largest_shear_thickness_coupling_k2_percent": 0.0, "largest_clamped_film_e31f_C_per_m2": 0.0, "largest_harvesting_figure_GPa": 0.0, "e_C_per_m2": {"e14": 0.0}, "d_pC_per_N": {"d14": 0.0}, "elastic_constants_GPa": {"C11": 159, "C12": 68.1, "C44": 59.1}}, "ground_state": {"method": "r²SCAN", "program": "dft", "energy_above_hull_meV_per_atom": 0, "magnetic_order": "ferromagnetic", "kind_of_order_is_decided_in_this_method": false}, "notes_on_the_results": {"notes": ["The longitudinal e is largest in size along [111], at 0.00 C/m². Of that, −0.11 comes from the electrons with the atoms held, and +0.11 from the atoms' shifts, to which the vibration at 437 cm⁻¹ (55% Al and 45% S, by kinetic energy) gives +0.14.", "A plate's most nearly longitudinal thickness vibration has a coupling k² of under 0.1%, however the plate is cut. A shear thickness vibration's k² is under 0.1% in any cut.", "In a film that its substrate holds in the plane, the transverse coefficient e₃₁,f, which is the charge on its faces for a stretch in the plane, is up to 0.00 C/m² in size, with the film's normal along (x, y, z) = (0.46, 0.46, 0.75). The harvesting figure e₃₁,f²/ε is under 0.1 GPa.", "In size, the largest longitudinal d is 0.0 pC/N, along [111]. The largest voltage coefficient g of a plate with electrodes on its faces, which is d over the free crystal's permittivity, both along its normal, is 0.0 mV m/N, along [111]. The largest shear coefficient of any cut is 0.0 pC/N in size, with the field along [001], and the shear in the plane normal to the field. The crystal isn't polar, so an equal pressure on all sides gives no polarisation.", "No total e here reaches 0.1 C/m², and two programs' values can differ by 0.02 C/m², so e and the figures that follow from it are rough.", "For comparison, the crystal was relaxed again and calculated wholly in PBEsol, with a U of 4.38 eV on Mo. Its volume there is 5.4% larger, and its space group is Cm. Its largest moment is 1.9 μB, against 0.2. That gives a largest longitudinal e of 0.37 C/m² and d of 6.2 pC/N. That relaxation, and any run in PBEsol with phonons or Berry phases, count in this record's times, but not in its values.", "The remaining notes are on the crystal's structure and ground state.", "The magnetic order is undecided, since the lowest states are too close to rank with confidence.", "A distortion to a lower symmetry strains the crystal by up to 1.2% and shifts atoms by up to 0.05 Å, which is averaged out in the structure that is given.", "In r²SCAN, a gap as narrow as this crystal's is often half the real one, or less."]}, "run_times": {"this_property": ["r²SCAN finite-difference Γ-point phonons with their ground state (13 atoms, 243 k-points, spin-polarised): 7.5 min on 16 vCPUs (AMD EPYC).", "r²SCAN single point with Berry-phase polarisation (13 atoms, 6×6×6 k-mesh, spin-polarised): 1.9 min on 4 vCPUs (AMD EPYC).", "r²SCAN single point with Berry-phase polarisation, 25 runs (13 atoms, spin-polarised): from 35 s (7×7×7 k-mesh) to 1.7 min (6×6×6 k-mesh) on 16 vCPUs, summing to 27 min.", "HSE06 single point (13 atoms, 50 k-points, spin-polarised): 93 s on 16 vCPUs (AMD EPYC).", "HSE06 DFPT permittivity and Born charges with their ground state (13 atoms, 50 k-points, 144-point k-mesh for the field's response in a reduced basis, 2×2×2 k-mesh for the exact exchange in that response, spin-polarised): 77 min on 32 vCPUs (Intel Xeon).", "PBEsol+U single point, 15 runs (13 atoms, spin-polarised): from 7 s (24 k-points, light settings) to 50 s (50 k-points) on 4 vCPUs (AMD EPYC), summing to 5.5 min.", "PBEsol+U single point, 3 runs (13 atoms, spin-polarised): from 17 s (50 k-points) to 19 s (162 k-points) on 16 vCPUs (AMD EPYC), summing to 54 s.", "PBEsol+U search for the lowest filling of the orbitals, 3 runs (13 atoms, spin-polarised, light settings): from 6 s (12 k-points) to 97 s (16 k-points) on 4 vCPUs (AMD EPYC), summing to 2.7 min.", "PBEsol+U relaxation, 4 runs (13 atoms, spin-polarised): from 53 s (50 k-points, 7 steps) to 91 s (4×4×4 k-mesh, 11 steps) on 16 vCPUs (AMD EPYC), summing to 5.1 min.", "PBEsol+U single point with band energies, 3 runs (13 atoms, 162 k-points, spin-polarised): from 23 s (bands at 11 k-points) to 52 s (bands at 151 k-points) on 16 vCPUs (AMD EPYC), summing to 99 s.", "PBEsol+U DFPT Γ-point phonons, permittivity and Born charges with their ground state (13 atoms, 105 k-points, 192-point k-mesh for the field's response in a reduced basis, spin-polarised): 15 min on 16 vCPUs (AMD EPYC).", "PBEsol+U single point with Berry-phase polarisation, 9 runs (13 atoms, 7×7×7 k-mesh, spin-polarised): 62 s to 3.0 min each on 16 vCPUs (AMD EPYC), summing to 19 min.", "Together these used 62 vCPU-hours."]}}